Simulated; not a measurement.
{"formula": "Ca2PbPtO6", "space_group": "P2_1/c", "property": "electric field gradients and quadrupole couplings", "method": {"name": "r²SCAN", "program": "dft", "known_error": "In our tests on 74 crystals, 83 quadrupole couplings of various elements lay typically 10% from the measured ones, and within 25% four times in five, though small ones can be far off."}, "notes": ["The gradients are for atoms at rest. Vzz is the tensor's principal value of largest size. A coupling is the size of eQVzz/h, for the isotope's tabulated quadrupole moment Q (Stone, IAEA, INDC(NDS)-0833, 2021). A site's number counts its element's sites in the structure's order.", "Spin–orbit coupling is left out, which can move the gradients at and beside Pb and Pt. In our tests it moved some heavy elements' by next to nothing, and Bi's in Bi₂Se₃ by over half.", "We haven't compared a gradient at Pb with measurement, so the known error doesn't cover it.", "The remaining notes are on the crystal's structure and ground state.", "With spin–orbit coupling a gap in r²SCAN is usually too narrow, so it needn't be nearer the real one than the gap without."], "caution": "Some of these results are doubtful; see the notes after them.", "structure": {"cell": {"a": 5.532, "b": 5.774, "c": 9.579, "beta": 124.28}, "sites": [["Ca", "4e", 0.2724, 0.0647, 0.7517], ["Pb", "2a", 0, 0, 0], ["Pt", "2d", 0.5, 0, 0.5], ["O", "4e", 0.1422, 0.0491, 0.2623], ["O", "4e", 0.2662, 0.6901, 0.0622], ["O", "4e", 0.3825, 0.2071, 0.0634]], "relaxed_in": "r²SCAN", "starting_structure": "a calculated one from the Alexandria database"}, "values": {"sites": {"Ca": {"Vzz_1e21_V_per_m2": -3.02, "asymmetry": 0.58, "isotope": "43Ca", "quadrupole_coupling_size_MHz": 2.98, "highest_NQR_line_MHz": 0.617}, "Pb": {"Vzz_1e21_V_per_m2": -5.75, "asymmetry": 0.6}, "Pt": {"Vzz_1e21_V_per_m2": null}, "O1": {"Vzz_1e21_V_per_m2": 13.7, "asymmetry": 0.51, "Vzz_axis": "at 15° to its shortest bond (to Pt)", "isotope": "17O", "quadrupole_coupling_size_MHz": 8.45, "highest_NQR_line_MHz": 2.42}, "O2": {"Vzz_1e21_V_per_m2": 14.1, "asymmetry": 0.31, "Vzz_axis": "at 13° to its shortest bond (to Pt)", "isotope": "17O", "quadrupole_coupling_size_MHz": 8.7, "highest_NQR_line_MHz": 2.56}, "O3": {"Vzz_1e21_V_per_m2": 13.7, "asymmetry": 0.32, "Vzz_axis": "at 14° to its shortest bond (to Pt)", "isotope": "17O", "quadrupole_coupling_size_MHz": 8.49, "highest_NQR_line_MHz": 2.5}}}, "ground_state": {"method": "r²SCAN", "program": "dft", "energy_above_hull_meV_per_atom": 33, "magnetic_order": "none"}, "notes_on_the_results": {"notes": ["In 10²¹ V/m², Vzz comes out as −3.53 (asymmetry 0.81) at Pt. That isn't given as a value, since it's what is left of large parts that cancel, on which our codes have disagreed.", "By Löwdin's projections, O1's p orbital along the axis of Vzz holds 1.44 electrons, and the two across it 1.77 each on average; O2's p orbital along the axis of Vzz holds 1.44 electrons, and the two across it 1.78 each on average; O3's p orbital along the axis of Vzz holds 1.44 electrons, and the two across it 1.77 each on average. These counts move charge from anions to cations, so they compare only between sites with like neighbours, and to about 0.03 electron. In our tests such counts followed large changes of a gradient, but not always those of about 10%.", "Where the asymmetry is near 1, Vzz's sign and axis say little.", "The remaining notes are on the crystal's structure and ground state.", "In our tests on compounds of Rh, Ir, Pd, Pt or Au with oxygen or a halogen, so narrow a gap in r²SCAN was typically 45 to 65% narrower than HSE06's, which may itself be too wide."]}, "run_times": {"this_property": ["r²SCAN single point with electric field gradients (20 atoms, 150 k-points): 14 s on 16 vCPUs (Intel Xeon).", "r²SCAN single point (20 atoms, 150 k-points): 15 s on 16 vCPUs (Intel Xeon).", "Together these used 7.7 vCPU-minutes."]}}